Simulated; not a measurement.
{"formula": "Ag4Au3Ga2", "space_group": "C2/m", "property": "Bader charges", "method": {"name": "r²SCAN, with Bader's analysis of the density", "program": "our DFT code", "known_error": "In our tests on over 100 crystals, our DFT code's and VASP's mean charges of an element differed by 0.01 e in the median, and by about 0.3 e at most, in perchlorates, where our DFT code's match a calculation with all the electrons."}, "notes": ["Sites are numbered by element in the order of the structure's list, and are given only where an element's atoms differ by 0.05 e or more.", "A Bader charge is not an oxidation state: in a salt it's usually smaller, and in an alloy it also counts how the atoms share the space.", "Our own script averages the atoms' charges, and gives any maximum of the density on a bond between two like atoms of a non-metal or metalloid to those atoms.", "Electrons between the atoms, as in an electride, count as an atom's unless the density has a maximum there.", "The values leave out spin–orbit coupling."], "values": {"mean_charges_e": {"Ag": 0.07, "Au": -0.46, "Ga": 0.54}, "charges_of_unlike_sites_e": {"Ag1": 0.11, "Ag2": 0.04, "Au1": -0.52, "Au2": -0.43}, "mean_basin_volumes_Å3": {"Ag": 16.3, "Au": 20.1, "Ga": 13.8}}, "structure": {"cell": {"a": 9.48, "b": 4.198, "c": 8.554, "beta": 115.85}, "sites": [["Ag", "4i", 0.0153, 0, 0.6711], ["Ag", "4i", 0.3402, 0, 0.0982], ["Au", "2a", 0, 0, 0], ["Au", "4i", 0.3256, 0, 0.4369], ["Ga", "4i", 0.3345, 0, 0.7665]], "relaxed_in": "r²SCAN", "starting_structure": "a calculated one from the Alexandria database"}, "ground_state": {"method": "r²SCAN", "program": "our DFT code", "energy_above_hull_meV_per_atom": 56, "magnetic_order": "none"}, "run_times": {"this_property": ["Our DFT code, r²SCAN single point with Bader charges (9 atoms, 576 k-points): 15 s on 16 vCPUs (AMD EPYC)."]}}